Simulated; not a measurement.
{"formula": "Sr6Y2Al4O15", "space_group": "C2", "property": "point defect", "of": {"defect": "Sr on Y's site"}, "method": {"name": "r²SCAN supercell at one k-point, searched from several starting structures in PBEsol, corrected for its size, and set against HSE06's band edges", "program": "VASP 6.6.1, with our DFT code for the band edges and the permittivity, and pydefect 0.10.1 for the correction", "known_error": "This sort of defect wasn't checked systematically, but donors' levels deeper than 0.1 eV were 0.4 eV from measured ones on average, and anion vacancies' 0.6 eV, and localised holes were up to 0.8 eV too deep; formation energies were 0.5 eV off for Schottky and Frenkel pairs, nearly all in halides, and a like calculation of neutral oxygen vacancies was 0.8 eV off."}, "notes": ["Charges from +3 to −1 were calculated, in a supercell of 81 atoms whose images lie 9.6 Å apart. There, at one k-point, VASP relaxed 14 defect structures with PBEsol, and then, with r²SCAN, the best at each charge that the defect held. A relaxation stops, often at its first step in the second functional, once it is predicted to gain under 4 meV more in the first or 8 meV in the second, and that gain is counted. One that runs out of steps may have up to 50 meV left. The size correction (after Kumagai and Oba) uses a static permittivity of 12 to 21 by axis.", "This Sr has no valence electron left to give once the defect's charge is −1, so at +1 the further holes are on the host's atoms, some of which may have formed a new bond. Only the nearest neighbours are listed, so longer bonds may be left out. HSE06 often makes so wide a gap too narrow, by a few tenths of an eV or, in the widest, by over 2 eV, so levels may lie further from one edge or both than is given, and one just inside the true gap may be missed. The edges' error also passes into the formation energies of charged states, and of those with a shallow or localised carrier.", "The remaining notes are on the crystal's structure and ground state.", "The gap in r²SCAN is typically 20 to 30% too narrow, by our tests."], "caution": "Some of these results are doubtful; see the notes after them.", "values": {"host_band_gap_eV": 5.72, "stable_charges": [1, 0, -1], "further_charges_may_be_stable": true, "transition_levels": [{"charges": "+1/0", "above_valence_band_eV": null, "below_conduction_band_eV": null}, {"charges": "0/-1", "above_valence_band_eV": 1.32, "below_conduction_band_eV": 4.4, "kind": "hole localised at the defect"}], "formation_energy_with_fermi_level_at_valence_band_top_eV": {"+1": 1.14, "0": 1.55, "-1": 2.87}, "formation_energy_with_fermi_level_in_mid_gap_eV": 0.01, "growth_for_these_energies": {"favours_the_defect": "most", "chemical_potentials_from_elements_at_0_K_eV": {"Sr": -4.85, "Y": -8.18}, "in_equilibrium_with": ["O₂ gas at 1000 K and 1 bar", "solid Sr₁₀Al₆O₁₉ from the Materials Project", "solid SrO from the Materials Project"]}, "opposite_growth": {"chemical_potentials_from_elements_at_0_K_eV": {"Sr": -0.43, "Y": -1.25}, "in_equilibrium_with": ["solid YAl₂ from the Materials Project", "solid Y₂O₃ from the Materials Project", "solid Sr₆Al₇O₁₆ (structure by analogy)"], "adds_to_formation_energy_eV": 2.5}, "unpaired_electrons": {"+1": 0, "0": 1, "-1": 0}, "capture_of_a_carrier": {"charge_before": 0, "captures": "electron", "zero_phonon_line_eV": 4.4, "relaxation_energy_eV": 1.17, "mean_phonon_energy_meV": 56, "huang_rhys_factor": 21.0, "classical_barrier_to_nonradiative_capture_eV": 2.24, "emission_peak_if_radiative_eV": 3.24, "emission_width_at_300_K_eV": 0.67}}, "structure": {"cell": {"a": 17.58, "b": 5.733, "c": 7.697, "beta": 90.75}, "sites": [["Sr", "2a", 0, 0, 0], ["Sr", "2b", 0, 0.9351, 0.5], ["Sr", "4c", 0.1591, 0.5644, 0.9671], ["Sr", "4c", 0.1733, 0.5451, 0.5042], ["Y", "4c", 0.157, 0.0404, 0.2463], ["Al", "4c", 0.0131, 0.5004, 0.2267], ["Al", "4c", 0.1907, 0.0521, 0.7561], ["O", "2a", 0, 0.5037, 0], ["O", "4c", 0.0432, 0.2159, 0.272], ["O", "4c", 0.0706, 0.6136, 0.6918], ["O", "4c", 0.0883, 0.7039, 0.2589], ["O", "4c", 0.1371, 0.0324, 0.9481], ["O", "4c", 0.1592, 0.0398, 0.5372], ["O", "4c", 0.2399, 0.3199, 0.7667], ["O", "4c", 0.2393, 0.3293, 0.2269]], "relaxed_in": "r²SCAN", "starting_structure": "a calculated one from the Materials Project"}, "ground_state": {"method": "r²SCAN", "program": "our DFT code", "energy_above_hull_meV_per_atom": 0, "magnetic_order": "none"}, "notes_on_the_results": {"notes": ["Aligned by the mean electrostatic potential, HSE06's valence-band top lies 0.77 eV below r²SCAN's, and its conduction-band bottom 0.14 eV above r²SCAN's, whose gap is 4.82 eV with the supercell's settings. Unless it is said below, a deep level stays put while those edges move, so its depth changes by that edge's shift.", "The level (+1/0) isn't settled, since if the localised hole comes out too deep, it comes out too near the valence band. The crossing (+1/−1) doesn't depend on that, and lies 0.86 eV above the valence-band top. At the level (0/−1) the hole is localised on a single O (one with 1 Al and 3 Sr neighbours). Its energy is taken from the orbital that it empties, in the distorted cell with that orbital filled, since r²SCAN would spread it out, and moves with the valence-band top from r²SCAN to HSE06.", "At a charge of −1, it has 6 O at 2.34 to 2.46 Å, where Y had 6 O at 2.21 to 2.32 Å. At a charge of +1, it has 6 O at 2.35 to 2.48 Å, where Y had 6 O at 2.21 to 2.32 Å, and lies 0.4 Å off the site, and one O atom has moved 1.8 Å off its site. At a charge of 0 the defect has the localised hole. 80% of its orbital is on one O, with 6% on another O nearby. The first O's bond to Al, of 1.73 Å, lengthens by 0.06 Å, and its 3 bonds to Sr, of 2.36 to 2.65 Å, lengthen by between 0.11 and 0.28 Å.", "At a charge of 0 the defect can capture an electron from the conduction-band bottom, which frees 4.40 eV. The atoms then move, by 3.9 amu^½ Å in mass-weighted distance, and give 1.17 eV to phonons, so the emission peaks at 3.24 eV. Of that relaxation, 0.39 eV is the correction for the cell's size, mostly for the ions' polarisation beyond it. The motion and its forces are only those within the cell. By the forces that set off that motion, the phonons' mean energy is 56 meV, and so the Huang–Rhys factor is 21. That makes the band 0.60 eV wide at half its height in the cold, and 0.67 eV at 300 K. The two states' parabolas cross 2.2 eV up, which is the classical barrier to capture without light. Any error in HSE06's gap passes into these energies. Stiff modes rule the phonons' mean energy, so the Huang–Rhys factor is a lower bound. In our tests in GaN, this method's emission peaks were 0.15 to 0.9 eV too low.", "These further numbers aren't settled. A state at a charge of +2 isn't counted, since this method can't put a further, loosely held hole on the same footing as the trapped first one. If it is counted, then by r²SCAN's own states, at +3, +2, +1, 0 and −1, without the trapped one, (+2/+1) lies 0.79 eV above the valence-band top.", "By this method a hole also traps itself in the perfect crystal, by 1.05 eV, so no more than the rest of its depth binds it to the defect.", "These numbers aren't settled, and are only for information. Counted from the valence-band top, the runs put the level (+1/0) at 0.41 eV.", "O₂ is taken as no richer than at 1000 K and 1 bar, and all else is at 0 K. With the Fermi level less than 2.86 eV below the conduction-band bottom its energy is below zero, so it would form until it had pushed the Fermi level back."]}, "run_times": {"this_property": ["Our DFT code, r²SCAN single point (27 atoms, 24 k-points): 18 s on 4 vCPUs (Intel Xeon).", "Our DFT code, HSE06 single point with band energies (27 atoms, 15 k-points, bands at 3 k-points): 6.9 min on 16 vCPUs (Intel Xeon).", "Our DFT code, r²SCAN single point with band energies (27 atoms, 50 k-points, bands at 4 k-points): 35 s on 16 vCPUs (Intel Xeon).", "Our DFT code, r²SCAN DFPT Γ-point phonons, permittivity and Born charges with their ground state (27 atoms, 24 k-points, 48-point k-mesh for the field's response in a reduced basis): 33 min on 16 vCPUs (Intel Xeon).", "pydefect, finite-size charge corrections, 26 runs: 2 to 3 s each on 4 vCPUs (AMD EPYC), summing to 62 s.", "Its runs, timed or not, include those on the perfect crystal, and any on an element, but not those behind its hull of competing phases."]}}